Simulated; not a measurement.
{"series": "N going under Rh(211)", "what_changes": "the coverage", "about": "These values are gathered from the members' own records, and the series may have further members that aren't given here. A pair of members is compared in the methods that have both. The methods disagree on it if two put it in opposite orders, each by more than any stated margin, and it's otherwise too close to tell if one is within that margin. Signs are counted likewise. A percentage is null where the mean size is within the margin. Agreement between methods doesn't show that they're right.", "quantities": [{"quantity": "the shallow state's energy over that on the face, in eV", "methods_and_checks": ["Plane-wave PAW DFT in VASP 6.6.1, with its usual datasets at 450 eV. rev-vdW-DF2 made the structures, from the proposals of the learned potential PET-MAD. RPBE, BEEF-vdW and r²SCAN+rVV10 are single points on those, with all lengths scaled to each one's own lattice. The face is an ideal one, in a small cell with no other defect, and energies are electronic unless they say otherwise. The shallow zone is the first 2 to 3 Å under the face, and the deep one the next as many. The values are for one atom going under, while any others stay on the face. Our check against measurements, mostly quoted ones, had only lone atoms in pure metals, with no halogen and only two on a lattice site. It added the interstitials' zero-point energies. For the deepest H's energy against the enthalpy of solution in the bulk, in 14 cases (H), rev-vdW-DF2 was off by a mean 0.11 eV (24% of their mean size), and by 21% in the changes between them, which met our mark. The first figure is 42% in RPBE, 52% in BEEF-vdW and 23% in r²SCAN+rVV10. For the face's state against the deepest, beside the enthalpy of segregation, in 15 cases (C, S, Si and H), rev-vdW-DF2 was off by a mean 0.29 eV (23% of their mean size), and by 56% in the changes between them, which missed our mark. The first figure is 25% in RPBE, 25% in BEEF-vdW and 30% in r²SCAN+rVV10. Those on a lattice site were off by 0.70 eV (50%) and 0.75 eV (79%), against measurements that we had marked beforehand as weak. For the barriers against measured ones, most of which are of diffusion in the bulk and were set beside the inner hop's, in 15 cases (C, H, N and O), rev-vdW-DF2 was off by a mean 0.24 eV (18% of their mean size), and by 34% in the changes between them, which missed our mark. The first figure is 17% in RPBE, 19% in BEEF-vdW and 19% in r²SCAN+rVV10."], "members": [{"member": "1.4 on each nm²", "rev-vdW-DF2": 1.36, "RPBE": 1.35, "BEEF-vdW": 1.24, "r²SCAN+rVV10": 1.36}, {"member": "5.6 on each nm²", "note": "The state on the face isn't the lowest that was found. A structure with two guests bonded lies 0.13 eV lower, in rev-vdW-DF2 on the structures' mesh, and such structures weren't sought for themselves.", "rev-vdW-DF2": 0.81, "RPBE": 0.73, "BEEF-vdW": 0.62, "r²SCAN+rVV10": 0.76}, {"member": "9.9 on each nm²", "note": "The state on the face isn't the lowest that was found. A structure with two guests bonded lies 1.62 eV lower, in rev-vdW-DF2 on the structures' mesh, and such structures weren't sought for themselves. The shallow state has a whole plane of the film shifted sideways by 0.4 Å, so its energy may depend on the slab's size. The deep state isn't the lowest that was found. A structure with a further guest on another site lies 0.10 eV lower, in rev-vdW-DF2 on the structures' mesh, and such structures weren't sought for themselves. The top before the shallow state has a whole plane of the film shifted sideways by 0.4 Å, so its energy may depend on the slab's size. The top before the deep state has a whole plane of the film shifted sideways by 0.3 Å, so its energy may depend on the slab's size.", "rev-vdW-DF2": 0.09, "RPBE": 0.14, "BEEF-vdW": 0.12, "r²SCAN+rVV10": 0.1}], "agreement": {"margin": 0.05, "all methods": {"on_each_member's_sign": {"agree": 3, "disagree": 0}, "on_each_pair's_order": {"agree": 3, "disagree": 0}}, "RPBE against rev-vdW-DF2": {"on_each_member's_sign": {"agree": 3, "disagree": 0}, "on_each_pair's_order": {"agree": 3, "disagree": 0}, "mean_difference": -0.0133, "mean_absolute_difference_as_percent_of_the_mean_size": 6.2, "mean_absolute_difference_in_changes_between_members_as_percent_of_their_mean_size": 10.2}, "BEEF-vdW against rev-vdW-DF2": {"on_each_member's_sign": {"agree": 3, "disagree": 0}, "on_each_pair's_order": {"agree": 3, "disagree": 0}, "mean_difference": -0.0933, "mean_absolute_difference_as_percent_of_the_mean_size": 15.0, "mean_absolute_difference_in_changes_between_members_as_percent_of_their_mean_size": 17.3}, "r²SCAN+rVV10 against rev-vdW-DF2": {"on_each_member's_sign": {"agree": 3, "disagree": 0}, "on_each_pair's_order": {"agree": 3, "disagree": 0}, "mean_difference": -0.0133, "mean_absolute_difference_as_percent_of_the_mean_size": 2.7, "mean_absolute_difference_in_changes_between_members_as_percent_of_their_mean_size": 4.7}}}, {"quantity": "the deep state's energy over that on the face, in eV", "methods_and_checks": ["Plane-wave PAW DFT in VASP 6.6.1, with its usual datasets at 450 eV. rev-vdW-DF2 made the structures, from the proposals of the learned potential PET-MAD. RPBE, BEEF-vdW and r²SCAN+rVV10 are single points on those, with all lengths scaled to each one's own lattice. The face is an ideal one, in a small cell with no other defect, and energies are electronic unless they say otherwise. The shallow zone is the first 2 to 3 Å under the face, and the deep one the next as many. The values are for one atom going under, while any others stay on the face. Our check against measurements, mostly quoted ones, had only lone atoms in pure metals, with no halogen and only two on a lattice site. It added the interstitials' zero-point energies. For the deepest H's energy against the enthalpy of solution in the bulk, in 14 cases (H), rev-vdW-DF2 was off by a mean 0.11 eV (24% of their mean size), and by 21% in the changes between them, which met our mark. The first figure is 42% in RPBE, 52% in BEEF-vdW and 23% in r²SCAN+rVV10. For the face's state against the deepest, beside the enthalpy of segregation, in 15 cases (C, S, Si and H), rev-vdW-DF2 was off by a mean 0.29 eV (23% of their mean size), and by 56% in the changes between them, which missed our mark. The first figure is 25% in RPBE, 25% in BEEF-vdW and 30% in r²SCAN+rVV10. Those on a lattice site were off by 0.70 eV (50%) and 0.75 eV (79%), against measurements that we had marked beforehand as weak. For the barriers against measured ones, most of which are of diffusion in the bulk and were set beside the inner hop's, in 15 cases (C, H, N and O), rev-vdW-DF2 was off by a mean 0.24 eV (18% of their mean size), and by 34% in the changes between them, which missed our mark. The first figure is 17% in RPBE, 19% in BEEF-vdW and 19% in r²SCAN+rVV10."], "members": [{"member": "1.4 on each nm²", "rev-vdW-DF2": 2.36, "RPBE": 2.42, "BEEF-vdW": 2.29, "r²SCAN+rVV10": 2.5}, {"member": "5.6 on each nm²", "note": "The state on the face isn't the lowest that was found. A structure with two guests bonded lies 0.13 eV lower, in rev-vdW-DF2 on the structures' mesh, and such structures weren't sought for themselves.", "rev-vdW-DF2": 1.64, "RPBE": 1.57, "BEEF-vdW": 1.51, "r²SCAN+rVV10": 1.72}, {"member": "9.9 on each nm²", "note": "The state on the face isn't the lowest that was found. A structure with two guests bonded lies 1.62 eV lower, in rev-vdW-DF2 on the structures' mesh, and such structures weren't sought for themselves. The shallow state has a whole plane of the film shifted sideways by 0.4 Å, so its energy may depend on the slab's size. The deep state isn't the lowest that was found. A structure with a further guest on another site lies 0.10 eV lower, in rev-vdW-DF2 on the structures' mesh, and such structures weren't sought for themselves. The top before the shallow state has a whole plane of the film shifted sideways by 0.4 Å, so its energy may depend on the slab's size. The top before the deep state has a whole plane of the film shifted sideways by 0.3 Å, so its energy may depend on the slab's size.", "rev-vdW-DF2": 0.64, "RPBE": 0.45, "BEEF-vdW": 0.47, "r²SCAN+rVV10": 0.61}], "agreement": {"margin": 0.05, "all methods": {"on_each_member's_sign": {"agree": 3, "disagree": 0}, "on_each_pair's_order": {"agree": 3, "disagree": 0}}, "RPBE against rev-vdW-DF2": {"on_each_member's_sign": {"agree": 3, "disagree": 0}, "on_each_pair's_order": {"agree": 3, "disagree": 0}, "mean_difference": -0.0667, "mean_absolute_difference_as_percent_of_the_mean_size": 6.9, "mean_absolute_difference_in_changes_between_members_as_percent_of_their_mean_size": 14.5}, "BEEF-vdW against rev-vdW-DF2": {"on_each_member's_sign": {"agree": 3, "disagree": 0}, "on_each_pair's_order": {"agree": 3, "disagree": 0}, "mean_difference": -0.123, "mean_absolute_difference_as_percent_of_the_mean_size": 8.0, "mean_absolute_difference_in_changes_between_members_as_percent_of_their_mean_size": 5.8}, "r²SCAN+rVV10 against rev-vdW-DF2": {"on_each_member's_sign": {"agree": 3, "disagree": 0}, "on_each_pair's_order": {"agree": 3, "disagree": 0}, "mean_difference": 0.0633, "mean_absolute_difference_as_percent_of_the_mean_size": 5.4, "mean_absolute_difference_in_changes_between_members_as_percent_of_their_mean_size": 9.9}}}, {"quantity": "the barrier from the face to the shallow state, in eV", "methods_and_checks": ["Plane-wave PAW DFT in VASP 6.6.1, with its usual datasets at 450 eV. rev-vdW-DF2 made the structures, from the proposals of the learned potential PET-MAD. RPBE, BEEF-vdW and r²SCAN+rVV10 are single points on those, with all lengths scaled to each one's own lattice. The face is an ideal one, in a small cell with no other defect, and energies are electronic unless they say otherwise. The shallow zone is the first 2 to 3 Å under the face, and the deep one the next as many. The values are for one atom going under, while any others stay on the face. Our check against measurements, mostly quoted ones, had only lone atoms in pure metals, with no halogen and only two on a lattice site. It added the interstitials' zero-point energies. For the deepest H's energy against the enthalpy of solution in the bulk, in 14 cases (H), rev-vdW-DF2 was off by a mean 0.11 eV (24% of their mean size), and by 21% in the changes between them, which met our mark. The first figure is 42% in RPBE, 52% in BEEF-vdW and 23% in r²SCAN+rVV10. For the face's state against the deepest, beside the enthalpy of segregation, in 15 cases (C, S, Si and H), rev-vdW-DF2 was off by a mean 0.29 eV (23% of their mean size), and by 56% in the changes between them, which missed our mark. The first figure is 25% in RPBE, 25% in BEEF-vdW and 30% in r²SCAN+rVV10. Those on a lattice site were off by 0.70 eV (50%) and 0.75 eV (79%), against measurements that we had marked beforehand as weak. For the barriers against measured ones, most of which are of diffusion in the bulk and were set beside the inner hop's, in 15 cases (C, H, N and O), rev-vdW-DF2 was off by a mean 0.24 eV (18% of their mean size), and by 34% in the changes between them, which missed our mark. The first figure is 17% in RPBE, 19% in BEEF-vdW and 19% in r²SCAN+rVV10."], "members": [{"member": "1.4 on each nm²", "rev-vdW-DF2": 1.56, "RPBE": 1.56, "BEEF-vdW": 1.45, "r²SCAN+rVV10": 1.58}, {"member": "5.6 on each nm²", "note": "The state on the face isn't the lowest that was found. A structure with two guests bonded lies 0.13 eV lower, in rev-vdW-DF2 on the structures' mesh, and such structures weren't sought for themselves.", "rev-vdW-DF2": 1.04, "RPBE": 0.93, "BEEF-vdW": 0.87, "r²SCAN+rVV10": 1.03}, {"member": "9.9 on each nm²", "note": "The state on the face isn't the lowest that was found. A structure with two guests bonded lies 1.62 eV lower, in rev-vdW-DF2 on the structures' mesh, and such structures weren't sought for themselves. The shallow state has a whole plane of the film shifted sideways by 0.4 Å, so its energy may depend on the slab's size. The deep state isn't the lowest that was found. A structure with a further guest on another site lies 0.10 eV lower, in rev-vdW-DF2 on the structures' mesh, and such structures weren't sought for themselves. The top before the shallow state has a whole plane of the film shifted sideways by 0.4 Å, so its energy may depend on the slab's size. The top before the deep state has a whole plane of the film shifted sideways by 0.3 Å, so its energy may depend on the slab's size.", "rev-vdW-DF2": 0.83, "RPBE": 0.85, "BEEF-vdW": 0.83, "r²SCAN+rVV10": 0.9}], "agreement": {"margin": 0.05, "all methods": {"on_each_member's_sign": {"agree": 3, "disagree": 0}, "on_each_pair's_order": {"agree": 2, "disagree": 0, "too_close_to_tell": 1}}, "RPBE against rev-vdW-DF2": {"on_each_member's_sign": {"agree": 3, "disagree": 0}, "on_each_pair's_order": {"agree": 3, "disagree": 0}, "mean_difference": -0.03, "mean_absolute_difference_as_percent_of_the_mean_size": 3.8, "mean_absolute_difference_in_changes_between_members_as_percent_of_their_mean_size": 17.8}, "BEEF-vdW against rev-vdW-DF2": {"on_each_member's_sign": {"agree": 3, "disagree": 0}, "on_each_pair's_order": {"agree": 2, "disagree": 0, "too_close_to_tell": 1}, "mean_difference": -0.0933, "mean_absolute_difference_as_percent_of_the_mean_size": 8.2, "mean_absolute_difference_in_changes_between_members_as_percent_of_their_mean_size": 23.3}, "r²SCAN+rVV10 against rev-vdW-DF2": {"on_each_member's_sign": {"agree": 3, "disagree": 0}, "on_each_pair's_order": {"agree": 3, "disagree": 0}, "mean_difference": 0.0267, "mean_absolute_difference_as_percent_of_the_mean_size": 2.9, "mean_absolute_difference_in_changes_between_members_as_percent_of_their_mean_size": 11.0}}}]}